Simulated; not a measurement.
{"formula": "Ti4SbAs2P", "space_group": "P-3m1", "property": "Bader charges", "method": {"name": "r²SCAN, with Bader's analysis of the density", "program": "our DFT code", "known_error": "In our tests on over 100 crystals, our DFT code's and VASP's mean charges of an element differed by 0.01 e in the median, and by about 0.3 e at most, in perchlorates, where our DFT code's match a calculation with all the electrons."}, "notes": ["Sites are numbered by element in the order of the structure's list, and are given only where an element's atoms differ by 0.05 e or more.", "A Bader charge is not an oxidation state: in a salt it's usually smaller, and in an alloy it also counts how the atoms share the space.", "Our own script averages the atoms' charges, and gives any maximum of the density on a bond between two like atoms of a non-metal or metalloid to those atoms.", "Electrons between the atoms, as in an electride, count as an atom's unless the density has a maximum there.", "The values leave out spin–orbit coupling."], "caution": "The crystal's structure or ground state is in some doubt; see the notes after the results.", "structure": {"cell": {"a": 3.636, "c": 12.542}, "sites": [["Ti", "2d", "1/3", "2/3", 0.1447], ["Ti", "2d", "1/3", "2/3", 0.3974], ["Sb", "1a", 0, 0, 0], ["As", "2d", "1/3", "2/3", 0.7338], ["P", "1b", 0, 0, 0.5]], "relaxed_in": "r²SCAN", "starting_structure": "a calculated one from the Open Quantum Materials Database"}, "values": {"mean_charges_e": {"Ti": 1.43, "Sb": -1.22, "As": -1.39, "P": -1.71}, "charges_of_unlike_sites_e": {"Ti1": 1.37, "Ti2": 1.48}, "mean_basin_volumes_Å3": {"Ti": 10.6, "Sb": 29.4, "As": 24.8, "P": 22.2}}, "ground_state": {"method": "r²SCAN", "program": "our DFT code", "energy_above_hull_meV_per_atom": 93, "magnetic_order": "antiferromagnetic"}, "notes_on_the_results": {"notes": ["The remaining notes are on the crystal's structure and ground state.", "DFT often gives a metal weak moments that the real one lacks, so this one's may not be real."]}, "run_times": {"this_property": ["Our DFT code, r²SCAN single point with Bader charges (16 atoms, 392 k-points, spin-polarised): 35 s on 16 vCPUs (AMD EPYC)."]}}